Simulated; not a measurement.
{"formula": "ZnHfN2", "space_group": "I4_1/amd", "property": "phonon spectrum", "method": {"name": "harmonic phonons by finite displacements in r²SCAN", "program": "Our DFT code for the forces and phonopy 4.13 for the interpolation, with our own scripts for the force constants and sums", "known_error": "In our tests of r²SCAN, 11 of 136 crystals with a measured structure had an imaginary mode, and in 7 crystals whose lowest mode was at 20i to 73i cm⁻¹, VASP's lay within 9 cm⁻¹ of it."}, "notes": ["The force constants are from frozen waves at 10 distinct wavevectors, on a superlattice that is at least 12 Å across.", "The LO–TO splitting is from Born charges and ε∞ found by perturbation theory in our DFT code with r²SCAN.", "The optical frequencies at Γ are without the shift of the longitudinal modes.", "The zone's boundary is listed only where a wave doubles the cell.", "The dispersion's lines are in the reciprocal axes of the conventional cell, and run from Γ up to the wave that doubles the primitive cell. A point with * is interpolated, which is least sure for the lowest branches, and can make a real mode imaginary. At ζ = 0 the longitudinal modes have their shift for that direction.", "A negative frequency is an imaginary one.", "Wavevectors q are in the reciprocal axes of the conventional cell.", "The values leave out spin–orbit coupling.", "The remaining notes are on the crystal's structure and ground state.", "The gap in r²SCAN is typically 20 to 30% too narrow, by our tests."], "caution": "Some of these results are doubtful; see the notes after them.", "structure": {"origin_choice": 2, "cell": {"a": 4.351, "c": 9.585}, "sites": [["Zn", "4a", 0, 0.75, 0.125], ["Hf", "4b", 0, 0.25, 0.375], ["N", "8e", 0, 0.25, 0.1445]], "relaxed_in": "r²SCAN", "starting_structure": "a calculated one from the Alexandria database"}, "values": {"has_imaginary_modes": true, "most_imaginary_frequency_cm-1": -103, "most_imaginary_at": "q = (1/2, 1/2, 0)", "highest_frequency_cm-1": 762, "optical_frequencies_at_gamma_cm-1": [-87, 73, 114, 114, 150, 150, 153, 153, 188, 242, 266, 266, 333, 333, 487, 502, 515, 528, 528, 582, 582], "highest_longitudinal_frequency_at_gamma_cm-1": 698, "frequencies_at_zone_boundary_cm-1": {"q = (1/2, 1/2, 0)": [-103, -103, 19, 19, 98, 98, 114, 114, 131, 131, 228, 228, 263, 263, 412, 412, 431, 431, 543, 543, 579, 579, 761, 761], "q = (1/2, 0, 1/2)": [-25, 29, 84, 93, 120, 125, 142, 155, 174, 187, 188, 215, 271, 374, 403, 404, 429, 446, 482, 496, 526, 570, 704, 735], "q = (0, 0, 1)": [-22, -22, 70, 70, 107, 107, 132, 132, 148, 148, 169, 169, 316, 316, 330, 330, 412, 412, 482, 482, 578, 578, 594, 594]}, "dispersion_cm-1": {"(ζ, 0, 0)": {"ζ = 0": [-87, 0, 0, 0, 73, 114, 114, 150, 150, 153, 153, 188, 242, 266, 333, 333, 477, 487, 502, 515, 528, 582, 582, 698], "ζ = 1/4*": [-77, 57, 64, 67, 112, 121, 145, 145, 147, 152, 170, 203, 268, 313, 365, 378, 440, 449, 502, 521, 525, 578, 653, 729], "ζ = 1/2": [-62, 19, 83, 87, 127, 128, 140, 155, 169, 170, 192, 216, 324, 378, 387, 388, 419, 464, 481, 481, 534, 570, 704, 734], "ζ = 3/4*": [-47, -36, 79, 89, 110, 121, 134, 154, 165, 168, 177, 187, 312, 341, 363, 370, 393, 443, 480, 485, 542, 592, 650, 679], "ζ = 1": [-22, -22, 70, 70, 107, 107, 132, 132, 148, 148, 169, 169, 316, 316, 330, 330, 412, 412, 482, 482, 578, 578, 594, 594]}, "(ζ, ζ, 0)": {"ζ = 0": [-87, 0, 0, 0, 73, 114, 114, 150, 150, 153, 153, 188, 242, 266, 333, 333, 477, 487, 502, 515, 528, 582, 582, 698], "ζ = 1/8*": [-81, 33, 48, 71, 90, 118, 133, 147, 149, 153, 162, 193, 255, 282, 324, 381, 457, 464, 501, 519, 541, 585, 627, 709], "ζ = 1/4": [-72, 24, 73, 80, 123, 130, 136, 143, 169, 181, 197, 202, 273, 285, 296, 428, 449, 465, 480, 540, 558, 587, 694, 735], "ζ = 3/8*": [-64, -39, 81, 83, 119, 123, 126, 127, 145, 155, 212, 215, 242, 267, 355, 424, 439, 454, 520, 549, 570, 585, 742, 756], "ζ = 1/2": [-103, -103, 19, 19, 98, 98, 114, 114, 131, 131, 228, 228, 263, 263, 412, 412, 431, 431, 543, 543, 579, 579, 761, 761]}, "(0, 0, ζ)": {"ζ = 0": [0, 0, 0, 73, 84, 114, 114, 150, 150, 153, 153, 188, 266, 266, 333, 333, 487, 502, 515, 528, 528, 582, 582, 587], "ζ = 1/4*": [30, 30, 32, 74, 83, 113, 113, 144, 144, 158, 158, 186, 273, 273, 332, 332, 470, 492, 521, 521, 527, 584, 584, 588], "ζ = 1/2": [40, 52, 52, 69, 93, 110, 110, 138, 138, 164, 164, 179, 292, 292, 329, 329, 440, 466, 506, 506, 547, 589, 589, 590], "ζ = 3/4*": [-15, 46, 66, 66, 107, 107, 121, 134, 134, 167, 167, 168, 311, 311, 328, 328, 415, 434, 489, 489, 564, 587, 593, 593], "ζ = 11/12*": [-27, 12, 69, 69, 107, 107, 132, 132, 139, 155, 169, 169, 316, 316, 330, 330, 410, 417, 483, 483, 574, 581, 594, 594], "ζ = 1": [-22, -22, 70, 70, 107, 107, 132, 132, 148, 148, 169, 169, 316, 316, 330, 330, 412, 412, 482, 482, 578, 578, 594, 594]}}, "density_of_states": {"bin_width_cm-1": 40, "percent_of_modes": [2, 3, 12, 13, 9, 6, 4, 3, 4, 2, 5, 6, 5, 6, 5, 1, 1, 3, 4, 0], "percent_imaginary": 5.4}, "mean_frequency_cm-1": null, "zero_point_energy_meV_per_atom": null, "vibrational_entropy_J_per_K_mol_atoms": null, "isochoric_heat_capacity_J_per_K_mol_atoms": null}, "ground_state": {"method": "r²SCAN", "program": "our DFT code", "energy_above_hull_meV_per_atom": 64, "magnetic_order": "none"}, "notes_on_the_results": {"notes": ["There are imaginary modes at 9 of the 10 wavevectors that were calculated. The lowest calculated mode is 103i cm⁻¹ at q = (1/2, 1/2, 0). It has 81% of its kinetic energy on N, and moves the atoms mostly perpendicular to c. N moves furthest. So the crystal would distort at 0 K, unless zero-point motion prevents it. Heat can make such a structure stable, which harmonic phonons can't show.", "The sums over the modes don't count as values, since they need every mode to be real. With every imaginary mode, which is 5.4% of all, taken as a real one of the same size, the sums over the zone give a mean frequency of 303 cm⁻¹, a zero-point energy of 56.3 meV per atom, and at 298 K an entropy of 25.9 and a heat capacity of 20.1 J/(K·mol of atoms).", "The remaining notes are on the crystal's structure and ground state.", "The crystal lies 64 meV per atom above another structure of this formula, one from the Materials Project in space group P3m1."]}, "run_times": {"this_property": ["Our DFT code, r²SCAN single point, 7 runs (8 atoms, 256 k-points): 9 to 22 s each on 4 vCPUs (AMD EPYC), summing to 2.1 min.", "Our DFT code, r²SCAN single point, 35 runs: from 13 s (16 atoms, 128 k-points) to 60 s (32 atoms, 64 k-points) on 16 vCPUs, summing to 14 min.", "Our DFT code, r²SCAN DFPT permittivity and Born charges with their ground state (8 atoms, 144 k-points, further k-points of its own for the field's response): 22 s on 4 vCPUs (AMD EPYC).", "phonopy, phonon spectrum and thermal properties from given force constants (8 atoms): 4 s on 4 vCPUs (Intel Xeon).", "phonopy, phonon density of states from given force constants (8 atoms): 2 s on 4 vCPUs (Intel Xeon).", "phonopy, phonon dispersion from given force constants (8 atoms): 3 s on 4 vCPUs (Intel Xeon).", "Together these used 4.0 vCPU-hours."]}}